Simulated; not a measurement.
{"material": "amorphous SiO₂/largely crystalline HfO₂ with an oxide layer of 75% Mg and 25% Ba", "family": "dipole layers between amorphous silica and largely crystalline hafnia", "design": {"dopant": "Mg", "codopant": "Ba", "share": 25}, "added_cations_1e14_per_cm2": {"Ba": 1.81, "Mg": 5.44}, "method": "Learned potentials made this structure. NEP89 quenched the two films, and PET-MAD relaxed them, and then, with every mass set to 25 u, melted the middle of the stack at 5000 K, held it at 3200 K for 4.5 ps, cooled it to 1400 K in 9 ps and then to 100 K, and relaxed it. r²SCAN at 500 eV (PAW, Γ point, dipole correction) then relaxed it for up to 12 steps, towards 0.12 eV/Å. Atoms tagged 0 stayed where the potentials put them, and those tagged 2 moved as one body. The undoped stacks' and crystalline oxides' values were calculated beforehand in the DFT code, with the same PAW files. A threshold shift is the vacuum step of a blank, which is the same stack with a layer of HfO₂, less this stack's.", "check_against_measurements": "This method missed its check: for six elements, differences between mean shifts were 0.32 V off, where 0.25 was allowed and predicting no change gives 0.44. That supports a large change's direction, and not its size. The other quantities are unchecked. No measured shift was compared for Ba.", "limits": "There is no silicon channel, gate metal or fixed charge, and the layer was put at the interface by hand. The potentials have no explicit long-range electrostatics. PET-MAD's energies favour large dipoles more than r²SCAN's do, so it probably exaggerates differences between layers. The slab's free faces can set its gap. The melt's height is fixed by an assumed volume for each oxide, which the added thickness mostly repeats.", "note": "This is one small glass. Its step scatters from glass to glass by 0.6 to 1.2 V, depending on the layer, so only the mean of many is a prediction. A state's shares are as the DFT code divides it among the atoms, and another division would give other shares.", "zero_of_the_shifts": "The blank only adds HfO₂ to HfO₂, which should shift nothing, yet its vacuum step lies 0.26 ± 0.05 V from that of the stack with no layer, for an unknown cause. So the zero of these shifts is unsure by about that much, and those from the blank were mostly more negative than the measured ones.", "threshold_shift_of_all_cells_V": {"mean": -0.705, "standard_error": 0.079, "cells": 128, "mean_from_the_stack_with_no_layer": -0.441}, "r2SCAN": {"vacuum_step_hafnia_less_silica_eV": -1.842, "slab_gap_eV": 3.798, "highest_filled_state_shares": {"Si": 0.03, "O": 0.95, "Hf": 0.0, "Mg": 0.01, "Ba": 0.0}, "lowest_empty_state_shares": {"Si": 0.0, "O": 0.4, "Hf": 0.6, "Mg": 0.0, "Ba": 0.0}, "threshold_shift_V": 0.469, "largest_force_left_eV_per_angstrom": 0.529, "dopants": {"Ba": {"effective_coordination_number": 5.07, "oxygen_bond_angstrom": 2.69, "share_of_its_oxygens_on_Si": 0.55, "share_of_its_oxygens_on_Hf": 0.55}, "Mg": {"effective_coordination_number": 3.95, "oxygen_bond_angstrom": 2.021, "share_of_its_oxygens_on_Si": 0.56, "share_of_its_oxygens_on_Hf": 0.44}}, "Si_O_Si_bridges": 41, "oxygens_on_one_Si": 14, "O_O_bonds": 0}, "structure_from_the_learned_potentials": {"cell_angstrom": [10.5, 10.5, 28.0], "elements": "Si Si Si O Si O Si O O O O Si Si Si Si O O Si O Si Si O O Si O Si O O Si O O Si O Si O Si Si O Si Si Si O O O O O O O O Si O O O O Si O O O O O O O O O O O O O O O O O O Hf Hf O O O O O O O O O Hf O O O O O O O O Hf O O O Hf O Hf O O Hf O Hf Hf Hf O O O Hf O O Hf Hf O O Hf O O Hf Hf O O O Hf Hf O O Hf Hf O Hf O O O O Hf Hf O O Hf O O Mg Mg Mg O Ba O Mg O O Ba Mg O O Mg O O", "tags": "1011110001110111010111011010011010000100011100000101010010010000010101112111121121112221222121112212112211222222221122221121211112112121121212211111111111111111", "positions_angstrom": [[4.252, 6.847, 10.629], [4.583, 10.281, 5.993], [8.427, 5.961, 12.955], [8.983, 9.976, 11.831], [9.83, 8.539, 11.774], [7.826, 3.806, 10.102], [7.96, 3.932, 8.379], [3.571, 0.845, 5.235], [2.392, 4.998, 7.497], [4.328, 5.668, 11.761], [5.641, 6.657, 9.638], [0.584, 5.042, 17.889], [2.43, 1.911, 5.752], [1.309, 10.255, 12.732], [4.741, 1.957, 10.364], [3.42, 0.953, 9.965], [4.439, 0.126, 7.596], [3.708, 4.231, 12.425], [9.932, 1.533, 7.251], [8.234, 3.344, 11.668], [9.727, 0.735, 11.053], [9.076, 4.657, 12.198], [4.771, 2.489, 8.774], [4.181, 8.988, 12.868], [9.287, 2.122, 11.74], [3.667, 1.329, 8.398], [3.057, 6.575, 9.623], [2.744, 3.464, 5.324], [8.448, 7.494, 6.55], [9.38, 7.299, 17.042], [0.668, 8.74, 12.672], [3.612, 7.319, 6.28], [4.484, 4.17, 13.906], [7.721, 10.218, 5.811], [0.664, 5.128, 5.631], [2.115, 6.365, 8.328], [6.062, 6.389, 8.018], [0.805, 0.518, 11.36], [2.249, 4.91, 5.872], [8.604, 1.15, 8.105], [9.87, 1.815, 5.648], [0.556, 0.472, 13.998], [10.224, 8.299, 10.243], [8.529, 6.314, 9.756], [9.361, 3.34, 5.31], [0.924, 1.578, 5.183], [7.606, 2.42, 7.92], [9.434, 7.773, 7.828], [8.337, 8.736, 5.509], [9.792, 7.091, 9.228], [4.711, 6.505, 7.158], [6.076, 1.237, 10.774], [7.852, 10.403, 7.424], [7.684, 0.752, 14.186], [9.651, 4.77, 6.054], [9.295, 4.494, 7.626], [0.64, 6.24, 8.945], [6.132, 10.405, 5.466], [3.072, 6.178, 5.224], [6.846, 6.013, 12.64], [4.128, 8.732, 5.694], [7.008, 7.414, 7.244], [8.808, 6.131, 5.719], [6.715, 4.896, 8.008], [2.352, 7.602, 7.29], [9.007, 7.326, 12.351], [8.712, 0.802, 5.068], [3.994, 7.776, 13.904], [2.51, 1.845, 7.379], [9.19, 0.798, 9.554], [7.062, 3.037, 12.707], [4.26, 3.084, 11.426], [8.792, 1.73, 22.859], [3.32, 6.847, 18.836], [5.831, 8.751, 17.584], [2.063, 4.977, 18.682], [4.482, 6.886, 17.264], [8.762, 3.481, 20.904], [9.971, 1.637, 19.228], [1.713, 10.427, 17.164], [1.107, 8.716, 22.932], [4.541, 8.622, 19.278], [6.969, 6.972, 17.508], [7.433, 1.679, 18.998], [4.916, 5.218, 21.388], [8.795, 8.722, 22.868], [8.759, 10.469, 20.912], [9.804, 8.823, 19.284], [6.036, 3.472, 21.092], [3.546, 1.723, 22.87], [8.765, 6.98, 20.903], [4.787, 1.868, 19.222], [0.792, 6.975, 21.103], [3.412, 3.37, 18.847], [4.499, 3.591, 17.164], [10.086, 5.527, 19.128], [3.547, 8.713, 22.859], [7.506, 6.971, 22.485], [9.592, 0.628, 16.842], [10.172, 5.226, 21.39], [1.931, 2.669, 16.131], [6.372, 5.455, 15.463], [7.5, 3.476, 22.485], [3.513, 6.952, 20.91], [8.563, 7.15, 18.838], [3.012, 10.177, 18.691], [10.172, 8.721, 21.401], [3.506, 10.475, 20.914], [3.507, 3.463, 20.905], [3.545, 5.209, 22.865], [10.172, 1.724, 21.397], [1.105, 1.724, 22.927], [1.102, 5.224, 22.922], [7.503, 10.473, 22.493], [7.947, 7.218, 15.679], [2.214, 1.727, 18.92], [0.784, 3.474, 21.106], [2.257, 10.47, 22.502], [6.356, 8.719, 22.916], [0.785, 10.471, 21.119], [5.915, 1.688, 17.501], [5.972, 5.163, 17.492], [6.351, 5.222, 22.914], [2.88, 10.042, 12.894], [8.792, 5.23, 22.855], [8.509, 3.376, 18.758], [9.295, 0.072, 14.932], [5.422, 9.973, 13.185], [7.509, 5.124, 18.945], [2.255, 6.966, 22.495], [8.603, 10.476, 18.72], [4.5, 10.386, 17.359], [4.915, 1.723, 21.394], [7.298, 8.87, 19.004], [6.353, 1.729, 22.918], [5.433, 1.84, 15.434], [7.028, 0.017, 17.097], [4.923, 8.717, 21.392], [0.825, 1.658, 17.449], [6.031, 10.473, 21.108], [9.15, 8.682, 14.869], [2.256, 3.47, 22.493], [6.038, 6.968, 21.094], [4.67, 5.127, 19.263], [6.062, 10.414, 15.012], [6.69, 0.833, 12.492], [5.201, 6.215, 13.956], [6.385, 8.519, 15.586], [1.302, 8.157, 15.877], [10.25, 3.625, 17.544], [6.34, 3.49, 14.53], [2.114, 8.332, 18.504], [4.303, 8.283, 11.341], [0.477, 4.091, 14.423], [7.027, 5.717, 10.677], [2.164, 4.242, 12.704], [8.884, 5.835, 14.479], [3.739, 2.897, 15.44], [0.965, 5.734, 16.512], [7.126, 3.371, 17.15]]}, "structure_after_r2SCAN": {"cell_angstrom": [10.5, 10.5, 28.0], "elements": "Si Si Si O Si O Si O O O O Si Si Si Si O O Si O Si Si O O Si O Si O O Si O O Si O Si O Si Si O Si Si Si O O O O O O O O Si O O O O Si O O O O O O O O O O O O O O O O O O Hf Hf O O O O O O O O O Hf O O O O O O O O Hf O O O Hf O Hf O O Hf O Hf Hf Hf O O O Hf O O Hf Hf O O Hf O O Hf Hf O O O Hf Hf O O Hf Hf O Hf O O O O Hf Hf O O Hf O O Mg Mg Mg O Ba O Mg O O Ba Mg O O Mg O O", "tags": "1011110001110111010111011010011010000100011100000101010010010000010101112111121121112221222121112212112211222222221122221121211112112121121212211111111111111111", "positions_angstrom": [[4.348, 6.851, 10.556], [4.583, 10.281, 5.993], [8.844, 5.922, 12.823], [9.245, 9.999, 11.746], [10.068, 8.572, 11.711], [7.969, 3.833, 10.047], [7.96, 3.932, 8.379], [3.571, 0.845, 5.235], [2.392, 4.998, 7.497], [4.817, 5.589, 11.496], [5.717, 6.827, 9.571], [1.429, 4.966, 17.69], [2.43, 1.911, 5.752], [1.52, 10.3, 12.654], [4.804, 1.936, 10.354], [3.469, 0.945, 9.971], [4.439, 0.126, 7.596], [4.098, 4.346, 12.4], [9.932, 1.533, 7.251], [8.583, 3.381, 11.505], [9.963, 0.737, 10.94], [9.463, 4.671, 11.991], [4.771, 2.489, 8.774], [4.361, 9.029, 12.847], [9.68, 2.204, 11.527], [3.667, 1.329, 8.398], [3.086, 6.56, 9.632], [2.744, 3.464, 5.324], [8.448, 7.494, 6.55], [10.157, 7.037, 16.836], [0.936, 8.768, 12.572], [3.612, 7.319, 6.28], [4.888, 4.198, 13.847], [7.721, 10.218, 5.811], [0.664, 5.128, 5.631], [2.115, 6.365, 8.328], [6.062, 6.389, 8.018], [1.045, 0.504, 11.245], [2.249, 4.91, 5.872], [8.604, 1.15, 8.105], [9.87, 1.815, 5.648], [0.762, 0.542, 13.905], [10.392, 8.272, 10.181], [8.525, 6.391, 9.867], [9.361, 3.34, 5.31], [0.924, 1.578, 5.183], [7.606, 2.42, 7.92], [9.434, 7.773, 7.828], [8.337, 8.736, 5.509], [9.798, 7.079, 9.23], [4.711, 6.505, 7.158], [6.144, 1.191, 10.695], [7.852, 10.403, 7.424], [8.06, 0.58, 13.92], [9.651, 4.77, 6.054], [9.295, 4.494, 7.626], [0.633, 6.2, 8.922], [6.132, 10.405, 5.466], [3.072, 6.178, 5.224], [7.236, 5.91, 12.782], [4.128, 8.732, 5.694], [7.008, 7.414, 7.244], [8.808, 6.131, 5.719], [6.715, 4.896, 8.008], [2.352, 7.602, 7.29], [9.238, 7.407, 12.384], [8.712, 0.802, 5.068], [4.23, 7.912, 14.014], [2.51, 1.845, 7.379], [9.235, 0.751, 9.522], [7.447, 2.986, 12.548], [4.388, 3.021, 11.495], [9.689, 1.638, 22.667], [4.128, 6.757, 18.625], [6.632, 8.646, 17.371], [2.918, 4.874, 18.475], [5.227, 6.812, 16.993], [9.658, 3.389, 20.712], [10.837, 1.566, 19.086], [2.574, 10.331, 16.981], [2.004, 8.624, 22.74], [5.428, 8.516, 19.063], [7.738, 6.873, 17.393], [8.275, 1.501, 18.742], [5.813, 5.126, 21.196], [9.692, 8.63, 22.676], [9.656, 10.377, 20.72], [10.674, 8.702, 19.082], [6.933, 3.38, 20.9], [4.443, 1.631, 22.678], [9.661, 6.888, 20.711], [5.644, 1.754, 18.999], [1.688, 6.882, 20.911], [4.25, 3.263, 18.687], [5.308, 3.516, 17.015], [10.989, 5.491, 18.952], [4.444, 8.621, 22.667], [8.402, 6.879, 22.293], [10.381, 0.598, 16.766], [11.069, 5.134, 21.198], [2.64, 2.581, 15.912], [7.061, 5.364, 15.415], [8.397, 3.384, 22.293], [4.409, 6.86, 20.718], [9.403, 7.031, 18.65], [3.877, 10.108, 18.495], [11.069, 8.629, 21.209], [4.403, 10.383, 20.722], [4.404, 3.37, 20.713], [4.442, 5.117, 22.673], [11.069, 1.632, 21.205], [2.002, 1.632, 22.735], [1.999, 5.132, 22.73], [8.4, 10.381, 22.301], [8.691, 7.071, 15.519], [3.057, 1.641, 18.724], [1.681, 3.382, 20.914], [3.153, 10.378, 22.31], [7.253, 8.627, 22.724], [1.682, 10.379, 20.927], [6.738, 1.598, 17.218], [6.827, 5.011, 17.403], [7.248, 5.13, 22.722], [3.093, 10.105, 12.897], [9.689, 5.138, 22.663], [9.359, 3.217, 18.59], [9.557, 0.051, 14.959], [5.659, 9.952, 13.08], [8.412, 5.007, 18.789], [3.152, 6.874, 22.303], [9.52, 10.372, 18.573], [5.35, 10.285, 17.113], [5.812, 1.631, 21.202], [8.165, 8.846, 18.704], [7.25, 1.637, 22.726], [6.101, 1.843, 15.251], [7.853, -0.084, 16.588], [5.82, 8.625, 21.2], [1.658, 1.546, 17.25], [6.928, 10.381, 20.916], [9.719, 8.661, 14.866], [3.153, 3.378, 22.301], [6.934, 6.876, 20.902], [5.523, 5.071, 19.088], [6.489, 10.275, 14.832], [6.894, 0.895, 12.379], [5.751, 6.75, 14.62], [6.92, 8.231, 15.31], [1.934, 8.1, 15.646], [11.079, 3.544, 17.404], [6.79, 3.716, 14.22], [2.968, 8.284, 18.409], [4.317, 8.227, 11.39], [0.989, 3.894, 14.247], [6.957, 5.8, 10.81], [2.574, 4.639, 12.65], [9.521, 5.723, 14.284], [4.418, 2.888, 15.305], [1.808, 5.623, 16.301], [7.968, 3.269, 17.008]]}, "run_times": ["melt and quench of 2 cells with the learned potential PET-MAD, 64 runs (160 atoms): 1,922 to 4,741 s each on 4 vCPUs (AMD EPYC, Intel Xeon).", "r²SCAN relaxation, 128 runs (160 atoms): 96 to 1,049 s each on 16 vCPUs (AMD EPYC, Intel Xeon).", "HSE06 single point, 4 runs (160 atoms): 416 to 700 s each on 16 vCPUs (AMD EPYC, Intel Xeon)."]}